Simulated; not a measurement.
{"formula": "Fe2P2O7", "space_group": "P-1", "property": "altermagnetism and spin splitting", "method": {"name": "r²SCAN+U (U = 2.5 eV on Fe)", "program": "dft", "known_error": "Its classing of a given order agreed with a second analysis for all 137 antiferromagnets in our tests, so it is as sure as the calculated order and structure."}, "notes": ["The remaining notes are on the crystal's structure and ground state.", "In our tests on oxides, the gap in r²SCAN with a U missed measured ones by 0.5 eV on average, and was about as often too wide as too narrow.", "r²SCAN+U can choose the wrong magnetic order, or give one to a crystal that really has none."], "values": {"is_altermagnet": false, "largest_spin_moment_within_a_sphere_μB": 3.42}, "structure": {"cell": {"a": 4.502, "b": 5.254, "c": 5.525, "alpha": 103.67, "beta": 97.92, "gamma": 99.14}, "sites": [["Fe", "2i", 0.4825, 0.3184, 0.6994], ["P", "2i", 0.0915, 0.7843, 0.7868], ["O", "1a", 0, 0, 0], ["O", "2i", 0.2125, 0.3812, 0.3699], ["O", "2i", 0.2761, 0.9355, 0.6356], ["O", "2i", 0.2788, 0.6226, 0.9196]], "relaxed_in": "r²SCAN+U (U = 2.5 eV on Fe)", "starting_structure": "a measured one from the Crystallography Open Database"}, "ground_state": {"method": "r²SCAN+U", "program": "dft", "energy_above_hull_meV_per_atom": 0, "magnetic_order": "antiferromagnetic"}, "notes_on_the_results": {"notes": ["In the calculated order, spins are parallel out to 3.39 Å, and opposed in all of the Fe–Fe pairs at 3.59 Å and in none at 4.50 Å. The real crystal's pattern can be another.", "It isn't an altermagnet, since a translation takes one spin's atoms to the other's, which makes the two spins' bands the same at every k-point. None of the orders that were searched is one.", "The remaining notes are on the crystal's structure and ground state.", "The crystal's relaxation began in space group P1 with 11 atoms in the primitive cell, and ended within 0.03 Å of the higher symmetry of space group P-1."]}}